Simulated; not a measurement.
{"formula": "FeCo6", "space_group": "I4/mmm", "property": "electric field gradients and quadrupole couplings", "method": {"name": "r²SCAN", "program": "dft", "known_error": "In our tests on 74 crystals, none a known magnet or with a U, 83 quadrupole couplings lay typically 10% from the measured ones, but small ones can be far off, and in four salts with nearly degenerate d orbitals Fe's Mössbauer splittings were mostly 1.6 to 3 times too large."}, "notes": ["The gradients are for atoms at rest. Vzz is the tensor's principal value of largest size. A coupling is the size of eQVzz/h, for the isotope's tabulated quadrupole moment Q (Stone, IAEA, INDC(NDS)-0833, 2021). A site's number counts its element's sites in the structure's order.", "The gradients are those of the magnetic state, whose order, uneven filling of the orbitals or slight distortion can give a site a gradient or an asymmetry that the structure's symmetry forbids. Where it makes a site's atoms differ, the largest is given. An NQR line leaves out the hyperfine field of that order, which would split it.", "The remaining notes are on the crystal's structure and ground state.", "r²SCAN puts the magnetic metals Cr, Fe and Co too low in energy beside many of their compounds, so one that has been made can seem unstable, most of all where that element is among its competing phases.", "r²SCAN can give a metal moments that are too large, or that the real one lacks, and can choose the wrong order."], "caution": "Some of these results are doubtful; see the notes after them.", "structure": {"cell": {"a": 2.808, "c": 19.703}, "sites": [["Fe", "2a", 0, 0, 0], ["Co", "4e", 0, 0, 0.1444], ["Co", "4e", 0, 0, 0.2855], ["Co", "4e", 0, 0, 0.428]], "relaxed_in": "r²SCAN", "starting_structure": "a calculated one from the Alexandria database"}, "values": {"sites": {"Fe": {"Vzz_1e21_V_per_m2": 0.54, "asymmetry": 0.0}, "Co1": {"Vzz_1e21_V_per_m2": 0.14, "asymmetry": 0.0, "Vzz_axis": "along c", "isotope": "59Co", "quadrupole_coupling_size_MHz": 1.44, "highest_NQR_line_MHz": 0.309}, "Co2": {"Vzz_1e21_V_per_m2": -0.17, "asymmetry": 0.0, "Vzz_axis": "along c", "isotope": "59Co", "quadrupole_coupling_size_MHz": 1.75, "highest_NQR_line_MHz": 0.375}, "Co3": {"Vzz_1e21_V_per_m2": 0.54, "asymmetry": 0.0, "Vzz_axis": "along c", "isotope": "59Co", "quadrupole_coupling_size_MHz": 5.5, "highest_NQR_line_MHz": 1.18}}}, "ground_state": {"method": "r²SCAN", "program": "dft", "energy_above_hull_meV_per_atom": 3, "magnetic_order": "ferromagnetic"}, "notes_on_the_results": {"notes": ["At Co1, a coarser mesh of k-points changes the gradient by 11%.", "By Löwdin's projections, Co1's d orbitals hold 7.72 electrons, and dxy + dx²−y² − (dxz + dyz)/2 − dz² is 0.00, with z along the axis of Vzz; Co2's d orbitals hold 7.72 electrons, and dxy + dx²−y² − (dxz + dyz)/2 − dz² is 0.00, with z along the axis of Vzz; Co3's d orbitals hold 7.75 electrons, and dxy + dx²−y² − (dxz + dyz)/2 − dz² is +0.02, with z along the axis of Vzz. These counts move charge from anions to cations, so they compare only between sites with like neighbours, and to about 0.03 electron. A positive imbalance makes Vzz more positive, but uneven p orbitals, which aren't counted, often outweigh it.", "At Fe, a coarser mesh of k-points may change the gradient by up to a quarter, or by 0.04 × 10²¹ V/m² where it is small."]}, "run_times": {"this_property": ["r²SCAN single point with electric field gradients, 2 runs (7 atoms, spin-polarised): 54 s (2,592 k-points) and 63 s (5,400 k-points) on 16 vCPUs (AMD EPYC).", "r²SCAN single point (7 atoms, 1,323 k-points, spin-polarised): 2.2 min on 4 vCPUs (Intel Xeon).", "Together these used 40 vCPU-minutes."]}}